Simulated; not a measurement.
{"material": "ZrCr₂ on O-terminated diamond(001)", "family": "contacts to diamond", "design": {"semiconductor": "diamond", "face": "(001)", "contact": "ZrCr2", "termination": "O"}, "name": "ZrCr₂ on O-terminated diamond(001)", "semiconductor": "diamond", "semiconductor_face": "(001)", "contact": "ZrCr2", "contact_structure": "relaxed from COD 1524738", "contact_space_group": "Fd-3m", "spin": "none, so any magnetic order is left out", "terminating_element": "O", "segregated_element": null, "method": "Periodic cells of alternating semiconductor and contact, each with two interfaces and its own orientation of the contact, which takes the strain. The learned potential PET-MAD chose each cell's endings and arrangement. Our DFT code then relaxed all but the semiconductor's middle in r²SCAN (PAW, 480 eV). A barrier joins r²SCAN's Fermi level to the bulk's HSE06 band edges through the electrostatic potential in that middle, with spin–orbit coupling in the valence edge. It and the interface energy are means of the cell's two interfaces. The interface energy is against the bulk semiconductor and the strained contact, whose strain energy is the learned potential's, at the chemical potentials given, which are in the middle of any range that is left free, and against the pure element for any added atoms. That with no reservoir has each cell at the potentials that favour it least, of those that the two crystals allow. A relaxation has settled once its forces are under 0.12 eV/Å and the next step promises under 0.03 eV, or once they are under 0.35 eV/Å and two steps have gained under 0.03 eV.", "check_against_measurements": {"summary": "This method failed its comparison with measurements on such contacts. Against published hole barriers of 38 contacts on bare or terminated diamond, it was 0.62 eV off (root mean square), and 0.31 eV too high on average. The difference between two contacts or terminations was 0.66 eV off, which ties with the 0.67 eV of predicting none. Compounds and interface energies are unchecked. That comparison came before terminated faces were made to keep their order, and a rerun of most of those cases was no better. The calculated gap is 5.30 eV, against a measured 5.47 (as quoted by Baumann and Nemanich, Journal of Applied Physics 83, 2072, 1998). So these values are this method's, and aren't known to be a real contact's.", "properties": {}}, "notes": ["with one cell, the barrier is that of the arrangement found, and another search could give a different one", "the interface energy includes the added atoms' binding, against their own gas or crystal, so it can be negative", "every interface is clean and at 0 K; the search lets the outer 3 to 4 Å of each crystal mix, which for a reactive metal can take up most or all of the contact, as that may be only 11 Å thick", "the search is short and can miss the lowest arrangement, and the barriers have no image lowering or band bending", "the k-mesh is shifted to leave out the zone's centre, so states at a band's very edge aren't sampled; a negative barrier means that the Fermi level lies in the band, and its size is rough", "VASP supplied the band edges' small steps from the k-mesh to the true extrema, and the spin–orbit shift", "each face has one terminating atom for each of its outer atoms, and the search favoured arrangements that keep that layer on it under the contact"], "electron_barrier_eV": 3.02, "hole_barrier_eV": 2.28, "hse06_band_gap_eV": 5.3, "interface_energy_J_per_m2": -5.06, "interface_energy_with_no_reservoir_J_per_m2": -5.06, "values_are": "means over the cells", "cells_without_a_result": 0, "barrier_standard_error_eV": 0.52, "barrier_standard_error_is": "from the 0.52 eV by which such a contact's cells usually scatter", "chemical_potentials_against_the_elements_eV": {"C": 0.0, "Zr": 0.0, "Cr": 0.0}, "cells": [{"contact_face": "(100)", "contact_strains_percent": [0.2, 0.2], "area_angstrom2": 25.4, "formula": "C88Cr14O8Zr8", "electron_barrier_eV": 3.02, "hole_barrier_eV": 2.28, "interface_energy_J_per_m2": -5.06, "k_mesh": [6, 6, 1], "largest_force_eV_per_angstrom": 0.323, "relaxation_settled": true, "thickest_mixed_layer_angstrom": 0.0, "contact_atoms": 22, "contact_atoms_over_3.6_angstrom_from_the_semiconductors": 16, "structure_from_the_learned_potential": {"lattice_angstrom": [[5.035, 0.0, 0.0], [0.0, 5.035, 0.0], [-2.531, -1.267, 35.334]], "species": ["Cr", "Cr", "Zr", "Cr", "Cr", "Zr", "O", "O", "O", "O", "C", "C", "C", "C", "C", "C", "C", "C", "C", "C", "C", "C", "C", "C", "C", "C", "C", "C", "C", "C", "C", "C", "C", "C", "C", "C", "C", "C", "C", "C", "C", "C", "C", "C", "C", "C", "C", "C", "C", "C", "C", "C", "C", "C", "C", "C", "C", "C", "C", "C", "C", "C", "C", "C", "C", "C", "C", "C", "C", "C", "C", "C", "C", "C", "C", "C", "C", "C", "C", "C", "C", "C", "C", "C", "C", "C", "C", "C", "C", "C", "C", "C", "C", "C", "C", "C", "C", "C", "O", "O", "O", "O", "Zr", "Cr", "Cr", "Zr", "Cr", "Cr", "Zr", "Cr", "Cr", "Zr", "Cr", "Cr", "Zr", "Cr", "Cr", "Zr"], "cartesian_positions_angstrom": [[1.232, 2.523, -13.617], [3.798, 2.523, -13.615], [5.035, 0.002, -12.95], [2.514, 1.018, -11.755], [2.514, 4.024, -11.755], [0.0, 2.518, -11.021], [3.715, 3.811, -10.157], [3.716, 1.218, -10.16], [1.321, 3.81, -10.151], [1.318, 1.221, -10.153], [3.324, 3.786, -8.827], [3.323, 1.246, -8.831], [1.712, 3.782, -8.822], [1.712, 1.252, -8.825], [1.339, 2.515, -8.014], [3.689, 2.515, -8.026], [3.694, -0.0, -8.012], [1.344, 0.0, -8.012], [5.028, 2.52, -7.205], [5.037, 5.028, -7.206], [2.52, 2.522, -7.037], [2.52, -0.002, -7.03], [0.005, 1.258, -6.285], [0.002, 3.775, -6.273], [2.519, 3.776, -6.172], [2.517, 1.26, -6.181], [3.793, 1.257, -5.347], [1.248, 3.775, -5.332], [1.246, 1.259, -5.342], [3.792, 3.776, -5.333], [3.789, 2.511, -4.45], [1.247, 2.513, -4.448], [3.788, 0.004, -4.449], [1.248, 5.039, -4.448], [2.518, 2.518, -3.561], [2.518, 0.0, -3.561], [0.0, 2.518, -3.561], [0.0, 0.0, -3.561], [2.518, 3.777, -2.67], [2.518, 1.259, -2.67], [0.0, 3.777, -2.67], [0.0, 1.259, -2.67], [3.777, 1.259, -1.78], [3.777, 3.777, -1.78], [1.259, 1.259, -1.78], [1.259, 3.777, -1.78], [3.777, 2.518, -0.89], [3.777, 5.036, -0.89], [1.259, 2.518, -0.89], [1.259, 5.036, -0.89], [0.0, 0.0, 0.0], [0.0, 2.518, 0.0], [2.518, 0.0, 0.0], [2.518, 2.518, 0.0], [0.0, 1.259, 0.89], [0.0, 3.777, 0.89], [2.518, 1.259, 0.89], [2.518, 3.777, 0.89], [1.259, 3.777, 1.78], [1.259, 1.259, 1.78], [3.777, 3.777, 1.78], [3.777, 1.259, 1.78], [1.259, 0.0, 2.67], [1.259, 2.518, 2.67], [3.777, 0.0, 2.67], [3.777, 2.518, 2.67], [2.518, 2.518, 3.561], [2.518, 0.0, 3.561], [5.036, 2.518, 3.561], [5.036, 0.0, 3.561], [-0.0, 1.257, 4.442], [-0.003, 3.777, 4.444], [2.516, 1.26, 4.454], [2.516, 3.776, 4.452], [1.244, 3.772, 5.334], [3.788, 1.256, 5.332], [1.245, 1.262, 5.334], [3.786, 3.776, 5.336], [1.239, 2.516, 6.225], [1.244, 5.035, 6.223], [3.79, 2.515, 6.224], [3.79, 5.038, 6.226], [2.513, 2.516, 7.055], [2.517, 5.038, 7.061], [-0.002, 2.517, 7.166], [-0.002, 0.003, 7.161], [2.515, 3.778, 7.912], [2.513, 1.258, 7.924], [0.002, 3.782, 8.089], [-0.006, 1.256, 8.092], [1.345, 3.778, 8.897], [3.692, 3.779, 8.895], [1.336, 1.259, 8.906], [3.688, 1.26, 8.91], [1.712, 2.524, 9.713], [3.317, 5.025, 9.712], [1.707, 5.029, 9.714], [3.324, 2.532, 9.716], [1.317, 2.55, 11.042], [1.308, 4.993, 11.042], [3.711, 4.998, 11.042], [3.717, 2.561, 11.046], [-0.004, 1.258, 11.908], [2.512, 2.75, 12.645], [2.51, 4.802, 12.646], [-0.006, 3.777, 13.834], [3.789, 1.256, 14.503], [1.225, 1.259, 14.506], [2.508, 3.775, 15.433], [-0.013, 2.514, 16.342], [-0.013, -0.0, 16.343], [2.504, 1.256, 17.195], [1.244, 3.772, 18.111], [3.762, 3.774, 18.114], [-0.015, 1.256, 19.023], [2.502, -0.003, 19.877], [2.502, 2.514, 19.877], [-0.014, 3.773, 20.784]]}, "structure_relaxed_in_r2scan": {"lattice_angstrom": [[5.035, 0.0, 0.0], [0.0, 5.035, 0.0], [-2.527, -1.26, 35.269]], "species": ["Cr", "Cr", "Zr", "Cr", "Cr", "Zr", "O", "O", "O", "O", "C", "C", "C", "C", "C", "C", "C", "C", "C", "C", "C", "C", "C", "C", "C", "C", "C", "C", "C", "C", "C", "C", "C", "C", "C", "C", "C", "C", "C", "C", "C", "C", "C", "C", "C", "C", "C", "C", "C", "C", "C", "C", "C", "C", "C", "C", "C", "C", "C", "C", "C", "C", "C", "C", "C", "C", "C", "C", "C", "C", "C", "C", "C", "C", "C", "C", "C", "C", "C", "C", "C", "C", "C", "C", "C", "C", "C", "C", "C", "C", "C", "C", "C", "C", "C", "C", "C", "C", "O", "O", "O", "O", "Zr", "Cr", "Cr", "Zr", "Cr", "Cr", "Zr", "Cr", "Cr", "Zr", "Cr", "Cr", "Zr", "Cr", "Cr", "Zr"], "cartesian_positions_angstrom": [[1.266, 2.517, -13.616], [3.769, 2.517, -13.616], [5.035, -0.001, -12.929], [2.518, 0.934, -11.75], [2.518, 4.099, -11.75], [0.001, 2.516, -11.01], [3.719, 3.806, -10.148], [3.718, 1.227, -10.148], [1.317, 3.807, -10.147], [1.319, 1.227, -10.146], [3.325, 3.781, -8.827], [3.326, 1.251, -8.826], [1.716, 3.786, -8.828], [1.715, 1.247, -8.826], [1.347, 2.518, -8.019], [3.698, 2.517, -8.016], [3.694, -0.003, -8.009], [1.339, -0.002, -8.006], [5.038, 2.517, -7.203], [5.033, 5.034, -7.201], [2.522, 2.519, -7.027], [2.518, 0.003, -7.019], [0.0, 1.256, -6.282], [0.001, 3.776, -6.279], [2.521, 3.778, -6.173], [2.517, 1.262, -6.174], [3.788, 1.256, -5.337], [1.248, 3.773, -5.337], [1.246, 1.261, -5.334], [3.791, 3.778, -5.334], [3.79, 2.515, -4.449], [1.246, 2.519, -4.442], [3.789, 0.0, -4.444], [1.246, 5.033, -4.447], [2.518, 2.518, -3.561], [2.518, 0.0, -3.561], [0.0, 2.518, -3.561], [0.0, 0.0, -3.561], [2.518, 3.777, -2.67], [2.518, 1.259, -2.67], [0.0, 3.777, -2.67], [0.0, 1.259, -2.67], [3.777, 1.259, -1.78], [3.777, 3.777, -1.78], [1.259, 1.259, -1.78], [1.259, 3.777, -1.78], [3.777, 2.518, -0.89], [3.777, 5.036, -0.89], [1.259, 2.518, -0.89], [1.259, 5.036, -0.89], [0.0, 0.0, 0.0], [0.0, 2.518, 0.0], [2.518, 0.0, 0.0], [2.518, 2.518, 0.0], [0.0, 1.259, 0.89], [0.0, 3.777, 0.89], [2.518, 1.259, 0.89], [2.518, 3.777, 0.89], [1.259, 3.777, 1.78], [1.259, 1.259, 1.78], [3.777, 3.777, 1.78], [3.777, 1.259, 1.78], [1.259, 0.0, 2.67], [1.259, 2.518, 2.67], [3.777, 0.0, 2.67], [3.777, 2.518, 2.67], [2.518, 2.518, 3.561], [2.518, 0.0, 3.561], [5.036, 2.518, 3.561], [5.036, 0.0, 3.561], [0.002, 1.259, 4.443], [-0.0, 3.776, 4.446], [2.514, 1.258, 4.454], [2.514, 3.777, 4.452], [1.245, 3.777, 5.335], [3.79, 1.258, 5.333], [1.244, 1.259, 5.336], [3.787, 3.779, 5.334], [1.241, 2.518, 6.221], [1.242, 5.034, 6.223], [3.789, 2.518, 6.22], [3.789, 5.037, 6.225], [2.517, 2.516, 7.061], [2.518, 5.038, 7.064], [-0.005, 2.522, 7.161], [-0.004, 0.002, 7.165], [2.514, 3.777, 7.909], [2.514, 1.261, 7.919], [0.003, 3.778, 8.085], [-0.007, 1.261, 8.091], [1.34, 3.777, 8.901], [3.696, 3.782, 8.896], [1.333, 1.26, 8.909], [3.691, 1.262, 8.909], [1.713, 2.527, 9.721], [3.319, 5.03, 9.723], [1.707, 5.027, 9.722], [3.321, 2.532, 9.719], [1.313, 2.546, 11.038], [1.313, 5.008, 11.041], [3.715, 5.002, 11.042], [3.715, 2.553, 11.038], [-0.006, 1.26, 11.902], [2.512, 2.842, 12.64], [2.512, 4.712, 12.642], [-0.007, 3.777, 13.819], [3.762, 1.259, 14.508], [1.259, 1.259, 14.508], [2.51, 3.776, 15.436], [-0.008, 2.524, 16.325], [-0.008, -0.007, 16.325], [2.509, 1.258, 17.173], [1.25, 3.776, 18.08], [3.768, 3.776, 18.08], [-0.009, 1.258, 18.987], [2.508, -0.008, 19.835], [2.508, 2.523, 19.835], [-0.01, 3.775, 20.725]]}}], "run_times": ["structure search with the learned potential PET-MAD (118 atoms): 853 s on 16 vCPUs (AMD EPYC).", "r²SCAN relaxation in our DFT code (118 atoms): 335 s on 16 vCPUs (Intel Xeon).", "r²SCAN single point in our DFT code (118 atoms): 594 s on 16 vCPUs (Intel Xeon)."]}